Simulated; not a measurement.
{"formula": "CoPd2Ag", "space_group": "R-3m", "property": "band gap", "method": {"name": "HSE06, without phonons or spin–orbit coupling", "program": "dft", "known_error": "In our tests HSE06 closed several narrow gaps, of up to 0.3 eV, and an optical one of 0.75 eV. A zero can also be false where the real crystal has a lower symmetry."}, "notes": ["The remaining notes are on the crystal's structure and ground state.", "r²SCAN puts the magnetic metals Cr, Fe and Co too low in energy beside many of their compounds, so one that has been made can seem unstable, most of all where that element is among its competing phases.", "r²SCAN can give a metal moments that are too large, or that the real one lacks, and can choose the wrong order."], "values": {"band_gap_eV": 0.0}, "structure": {"cell": {"a": 2.756, "c": 26.736}, "sites": [["Co", "3a", 0, 0, 0], ["Pd", "6c", 0, 0, 0.2562], ["Ag", "3b", 0, 0, 0.5]], "relaxed_in": "r²SCAN", "starting_structure": "a calculated one from the Alexandria database"}, "ground_state": {"method": "r²SCAN", "program": "dft", "energy_above_hull_meV_per_atom": 78, "band_gap_eV": 0.0, "magnetic_order": "ferromagnetic"}, "notes_on_the_results": {"notes": ["Neither spin has a gap at the Fermi level in HSE06.", "HSE06's result is from a start with a U on the d or f orbitals (but none in the result), which ends 68 meV per atom below the usual start, with no atom moved."]}, "run_times": {"this_property": ["HSE06 single point with band energies, 2 runs (4 atoms, 256 k-points, bands at 7 k-points, spin-polarised): 3.6 min each on 16 vCPUs (Intel Xeon).", "HSE06 single point (4 atoms, 256 k-points, spin-polarised): 61 s on 16 vCPUs (Intel Xeon).", "Together these used 2.2 vCPU-hours."]}}